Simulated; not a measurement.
{"material": "amorphous SiO₂/largely crystalline HfO₂ with an oxide layer of 50% Ho and 50% W", "family": "dipole layers between amorphous silica and largely crystalline hafnia", "design": {"dopant": "W", "codopant": "Ho", "share": 50}, "added_cations_1e14_per_cm2": {"Ho": 3.63, "W": 3.63}, "method": "Learned potentials made this structure. NEP89 quenched the two films, and PET-MAD relaxed them, and then, with every mass set to 25 u, melted the middle of the stack at 5000 K, held it at 3200 K for 4.5 ps, cooled it to 1400 K in 9 ps and then to 100 K, and relaxed it. r²SCAN in our DFT code at 500 eV (PAW, Γ point, dipole correction) then relaxed it for up to 12 steps, towards 0.12 eV/Å. Atoms tagged 0 stayed where the potentials put them, and those tagged 2 moved as one body. The undoped stacks' and crystalline oxides' values were calculated beforehand in our DFT code, with the same PAW files. A threshold shift is the vacuum step of a blank, which is the same stack with a layer of HfO₂, less this stack's. The learned potential is poor for open 4f shells, so it melted Y in place of Ho, and only the DFT relaxation tells the two apart. There Ho is trivalent, with its 4f electrons held in the core, so their levels are left out of the gap.", "check_against_measurements": "This method missed its check: for six elements, differences between mean shifts were 0.32 V off, where 0.25 was allowed and predicting no change gives 0.44. That supports a large change's direction, and not its size. The other quantities are unchecked. No measured shift was compared for Ho. No measured shift was compared for W.", "limits": "There is no silicon channel, gate metal or fixed charge, and the layer was put at the interface by hand. The potentials have no explicit long-range electrostatics. PET-MAD's energies favour large dipoles more than r²SCAN's do, so it probably exaggerates differences between layers. The slab's free faces can set its gap. The melt's height is fixed by an assumed volume for each oxide, which the added thickness mostly repeats.", "note": "This is one small glass. Its step scatters from glass to glass by 0.6 to 1.2 V, depending on the layer, so only the mean of many is a prediction. A state's shares are as our DFT code divides it among the atoms, and another division would give other shares.", "caution": "Some of these results are doubtful; see the notes after them.", "zero_of_the_shifts": "The blank only adds HfO₂ to HfO₂, which should shift nothing, yet its vacuum step lies 0.26 ± 0.05 V from that of the stack with no layer, for an unknown cause. So the zero of these shifts is unsure by about that much, and those from the blank were mostly more negative than the measured ones. This layer's mean shift is negative from the blank and positive from the stack with no layer, so the calculation doesn't show which way it moves a threshold.", "threshold_shift_of_all_cells_V": {"mean": -0.226, "standard_error": 0.082, "cells": 126, "mean_from_the_stack_with_no_layer": 0.037}, "r2SCAN": {"vacuum_step_hafnia_less_silica_eV": -2.347, "slab_gap_eV": 2.445, "highest_filled_state_shares": {"Si": 0.03, "O": 0.95, "Hf": 0.0, "W": 0.0, "Ho": 0.02}, "lowest_empty_state_shares": {"Si": 0.0, "O": 0.39, "Hf": 0.08, "W": 0.52, "Ho": 0.01}, "threshold_shift_V": 0.819, "largest_force_left_eV_per_angstrom": 0.059, "dopants": {"Ho": {"effective_coordination_number": 5.24, "oxygen_bond_angstrom": 2.255, "share_of_its_oxygens_on_Si": 0.27, "share_of_its_oxygens_on_Hf": 0.5}, "W": {"effective_coordination_number": 4.47, "oxygen_bond_angstrom": 1.837, "share_of_its_oxygens_on_Si": 0.11, "share_of_its_oxygens_on_Hf": 0.56}}, "Si_O_Si_bridges": 45, "oxygens_on_one_Si": 6, "O_O_bonds": 0}, "structure_from_the_learned_potentials": {"cell_angstrom": [10.5, 10.5, 30.0], "elements": "Si O O O O O O O O O Si O Si O O Si Si Si O O O O Si O O O O O Si O O Si O O O Si Si O O O O O O O O Si O Si O O Si Si Si O Si Si Si Si O O Si O O Si O O O Si O O Si O O O Hf Hf Hf O O Hf Hf O O O O Hf O O O Hf O O Hf O O O Hf O O Hf Hf Hf O Hf O O O O Hf O Hf O O O Hf Hf O O O O Hf O Hf O Hf O O O O Hf O O O O O O O Hf O O O O Hf Hf O O W O O W Ho O O O O Ho O O O O O O O O O Ho Ho O W W", "tags": "10111111100010110000100100100100111111000100100010111111100011001100011121121111111122221112121212122121122122222111212221212212122211211121122211111111111111111111111111", "positions_angstrom": [[7.566, 4.112, 12.635], [1.604, 3.578, 8.605], [8.923, 1.67, 9.593], [10.151, 3.671, 10.501], [9.936, 6.688, 11.771], [8.142, 9.698, 9.825], [7.664, 10.228, 12.488], [6.01, 3.873, 12.891], [5.667, 9.609, 10.618], [5.848, 6.997, 8.968], [1.526, 3.075, 7.072], [8.261, 9.441, 5.34], [9.375, 2.331, 10.981], [1.726, 1.472, 7.006], [7.603, 7.908, 11.701], [0.928, 6.823, 11.093], [8.939, 3.014, 5.987], [4.393, 4.19, 7.014], [9.164, 0.213, 7.464], [5.529, 4.785, 5.955], [3.985, 1.157, 10.443], [5.599, 0.946, 6.169], [9.341, 0.075, 5.846], [0.158, 9.304, 12.399], [7.541, 5.536, 7.525], [2.897, 3.779, 6.408], [3.951, 2.416, 12.707], [0.413, 10.182, 5.584], [8.28, 0.438, 8.784], [1.998, 7.077, 12.253], [4.138, 5.215, 8.246], [7.196, 8.347, 5.973], [1.436, 5.445, 10.398], [7.67, 5.318, 11.579], [2.998, 9.405, 10.114], [0.54, 0.305, 12.763], [2.109, 8.57, 9.049], [6.93, 1.466, 15.648], [1.435, 9.415, 7.824], [3.192, 10.084, 5.936], [8.231, 4.339, 5.283], [10.349, 1.369, 11.758], [5.116, 2.912, 7.71], [6.744, 0.899, 8.499], [8.533, 6.719, 9.557], [7.1, 5.345, 5.965], [7.702, 2.66, 7.01], [7.386, 6.855, 8.469], [3.184, 7.479, 8.496], [7.171, 6.848, 5.285], [1.204, 3.886, 10.128], [4.305, 6.522, 9.188], [2.998, 1.713, 11.622], [8.194, 2.799, 11.983], [4.38, 10.209, 9.818], [8.444, 6.635, 11.143], [7.216, 9.481, 11.172], [1.708, 10.411, 6.568], [7.702, 8.119, 7.502], [9.097, 1.572, 5.195], [4.473, 3.797, 13.29], [7.042, 6.265, 17.25], [4.488, 10.1, 8.165], [6.295, 1.896, 7.307], [0.904, 7.889, 9.874], [2.133, 0.645, 12.479], [5.653, 8.899, 5.99], [4.717, 10.113, 6.556], [10.487, 3.394, 6.498], [2.115, 2.919, 11.022], [3.564, 6.651, 12.365], [4.143, 6.481, 10.812], [4.746, 5.998, 24.805], [1.752, 6.007, 21.02], [5.453, 6.079, 18.649], [6.185, 9.502, 23.278], [7.693, 0.523, 20.649], [2.155, 2.36, 16.716], [4.434, 3.473, 14.926], [7.814, 7.661, 20.777], [2.441, 7.91, 20.553], [3.661, 0.247, 18.693], [6.772, 2.507, 21.108], [6.368, 6.039, 21.169], [2.304, 6.0, 24.754], [0.934, 2.501, 23.273], [9.996, 9.5, 24.805], [5.07, 0.751, 22.987], [4.155, 7.495, 19.468], [2.573, 0.652, 20.641], [6.416, 9.458, 21.112], [10.319, 7.751, 22.99], [2.442, 0.493, 17.095], [5.071, 7.749, 22.991], [1.274, 0.938, 19.021], [10.32, 4.251, 22.989], [7.752, 8.358, 17.053], [2.304, 2.501, 24.746], [3.76, 9.536, 20.863], [8.85, 4.249, 24.382], [6.187, 2.5, 23.283], [7.769, 4.541, 20.754], [9.996, 6.0, 24.804], [5.164, 9.362, 19.241], [6.198, 0.793, 19.295], [5.07, 4.249, 22.99], [2.346, 0.748, 22.791], [1.55, 6.243, 16.826], [0.935, 6.001, 23.279], [2.304, 9.504, 24.751], [3.598, 4.248, 24.379], [7.555, 2.503, 24.761], [7.598, 4.246, 22.798], [1.427, 8.367, 18.891], [5.358, 2.67, 19.566], [2.474, 4.148, 20.682], [7.598, 0.756, 22.798], [1.215, 2.499, 21.115], [7.597, 7.75, 22.797], [4.745, 9.499, 24.802], [3.598, 0.748, 24.376], [3.789, 2.366, 20.762], [6.184, 5.999, 23.28], [9.53, 1.082, 19.968], [3.599, 7.749, 24.38], [7.555, 9.504, 24.751], [2.604, 8.849, 16.412], [2.348, 4.252, 22.792], [9.782, 7.914, 17.73], [8.849, 7.75, 24.381], [9.998, 2.499, 24.802], [10.319, 0.75, 22.987], [8.959, 6.105, 20.595], [1.388, 3.854, 18.957], [4.745, 2.498, 24.805], [6.539, 4.307, 19.176], [1.172, 9.594, 21.095], [10.291, 9.708, 19.059], [7.555, 6.001, 24.753], [0.515, 10.134, 17.044], [8.968, 9.268, 20.612], [2.347, 7.75, 22.796], [0.935, 9.5, 23.277], [8.85, 0.75, 24.381], [6.748, 7.833, 19.11], [3.614, 5.102, 12.977], [0.934, 7.933, 16.744], [9.381, 3.566, 20.056], [4.262, 0.819, 15.856], [7.237, 5.486, 15.471], [2.797, 4.364, 17.224], [6.714, 3.901, 16.203], [5.641, 8.83, 17.157], [4.836, 2.704, 17.614], [8.333, 6.998, 15.331], [4.386, 7.755, 15.594], [4.191, 7.653, 13.437], [9.836, 2.44, 17.575], [8.478, 10.054, 18.08], [8.206, 4.593, 14.065], [3.97, 4.564, 19.354], [5.795, 6.082, 14.728], [0.272, 8.022, 15.152], [8.129, 9.5, 15.49], [10.413, 0.536, 14.27], [9.191, 0.754, 16.037], [9.009, 8.753, 13.603], [4.332, 5.982, 17.035], [5.381, 2.223, 15.953], [0.029, 2.535, 19.175]]}, "structure_after_r2SCAN": {"cell_angstrom": [10.5, 10.5, 30.0], "elements": "Si O O O O O O O O O Si O Si O O Si Si Si O O O O Si O O O O O Si O O Si O O O Si Si O O O O O O O O Si O Si O O Si Si Si O Si Si Si Si O O Si O O Si O O O Si O O Si O O O Hf Hf Hf O O Hf Hf O O O O Hf O O O Hf O O Hf O O O Hf O O Hf Hf Hf O Hf O O O O Hf O Hf O O O Hf Hf O O O O Hf O Hf O Hf O O O O Hf O O O O O O O Hf O O O O Hf Hf O O W O O W Ho O O O O Ho O O O O O O O O O Ho Ho O W W", "tags": "10111111100010110000100100100100111111000100100010111111100011001100011121121111111122221112121212122121122122222111212221212212122211211121122211111111111111111111111111", "positions_angstrom": [[7.783, 4.08, 12.576], [1.604, 3.578, 8.605], [8.913, 1.705, 9.549], [10.231, 3.674, 10.52], [9.956, 6.778, 11.776], [8.163, 9.698, 9.822], [7.756, 10.186, 12.463], [6.273, 3.837, 13.058], [5.685, 9.623, 10.633], [5.848, 6.997, 8.968], [1.526, 3.075, 7.072], [8.261, 9.441, 5.34], [9.488, 2.296, 10.911], [1.726, 1.472, 7.006], [7.599, 7.877, 11.665], [0.971, 6.871, 11.105], [8.939, 3.014, 5.987], [4.393, 4.19, 7.014], [9.164, 0.213, 7.464], [5.529, 4.785, 5.955], [4.103, 1.241, 10.357], [5.599, 0.946, 6.169], [9.341, 0.075, 5.846], [0.407, 9.358, 12.358], [7.541, 5.536, 7.525], [2.897, 3.779, 6.408], [4.182, 2.528, 12.624], [0.413, 10.182, 5.584], [8.28, 0.438, 8.784], [2.042, 7.014, 12.29], [4.138, 5.215, 8.246], [7.196, 8.347, 5.973], [1.418, 5.514, 10.343], [7.755, 5.257, 11.484], [3.03, 9.465, 10.115], [0.776, 0.379, 12.63], [2.142, 8.618, 9.052], [7.434, 1.653, 15.53], [1.435, 9.415, 7.824], [3.192, 10.084, 5.936], [8.231, 4.339, 5.283], [10.539, 1.29, 11.511], [5.116, 2.912, 7.71], [6.744, 0.899, 8.499], [8.568, 6.736, 9.528], [7.1, 5.345, 5.965], [7.702, 2.66, 7.01], [7.386, 6.855, 8.469], [3.194, 7.52, 8.472], [7.171, 6.848, 5.285], [1.268, 3.942, 10.121], [4.302, 6.543, 9.142], [3.183, 1.852, 11.555], [8.355, 2.714, 11.996], [4.423, 10.245, 9.803], [8.475, 6.633, 11.109], [7.233, 9.463, 11.158], [1.708, 10.411, 6.568], [7.702, 8.119, 7.502], [9.097, 1.572, 5.195], [4.678, 3.881, 13.285], [7.567, 6.372, 16.995], [4.488, 10.1, 8.165], [6.295, 1.896, 7.307], [0.953, 7.958, 9.916], [2.352, 0.76, 12.4], [5.653, 8.899, 5.99], [4.717, 10.113, 6.556], [10.487, 3.394, 6.498], [2.275, 3.073, 11.024], [3.642, 6.709, 12.311], [4.129, 6.515, 10.756], [5.439, 6.138, 24.498], [2.364, 6.142, 20.744], [5.978, 6.202, 18.358], [6.878, 9.642, 22.971], [8.304, 0.636, 20.276], [2.618, 2.453, 16.476], [4.587, 3.644, 14.919], [8.434, 7.794, 20.468], [3.041, 8.044, 20.255], [4.185, 0.315, 18.387], [7.428, 2.642, 20.801], [7.015, 6.175, 20.885], [2.997, 6.14, 24.447], [1.627, 2.641, 22.966], [10.69, 9.64, 24.498], [5.763, 0.891, 22.68], [4.732, 7.621, 19.21], [3.199, 0.789, 20.325], [7.051, 9.587, 20.809], [11.012, 7.891, 22.683], [2.933, 0.608, 16.804], [5.764, 7.89, 22.684], [1.856, 1.066, 18.733], [11.013, 4.391, 22.682], [8.287, 8.449, 16.871], [2.997, 2.641, 24.439], [4.371, 9.676, 20.588], [9.543, 4.389, 24.075], [6.88, 2.64, 22.976], [8.408, 4.679, 20.432], [10.69, 6.14, 24.498], [5.736, 9.509, 18.951], [6.732, 0.939, 19.017], [5.763, 4.389, 22.684], [3.039, 0.888, 22.484], [2.038, 6.356, 16.513], [1.628, 6.141, 22.972], [2.997, 9.644, 24.444], [4.291, 4.388, 24.072], [8.248, 2.643, 24.454], [8.291, 4.386, 22.491], [1.988, 8.468, 18.613], [5.971, 2.833, 19.308], [3.078, 4.285, 20.357], [8.291, 0.896, 22.491], [1.849, 2.639, 20.811], [8.29, 7.89, 22.49], [5.438, 9.64, 24.495], [4.291, 0.889, 24.07], [4.396, 2.512, 20.473], [6.877, 6.139, 22.974], [10.159, 1.238, 19.717], [4.292, 7.889, 24.073], [8.248, 9.644, 24.444], [3.076, 8.969, 16.135], [3.041, 4.392, 22.485], [10.293, 8.043, 17.535], [9.542, 7.89, 24.074], [10.691, 2.639, 24.495], [11.012, 0.89, 22.68], [9.578, 6.248, 20.25], [2.003, 3.99, 18.63], [5.438, 2.638, 24.498], [7.145, 4.449, 18.88], [1.801, 9.744, 20.794], [10.89, 9.827, 18.836], [8.248, 6.141, 24.446], [0.989, 10.251, 16.804], [9.608, 9.391, 20.392], [3.04, 7.89, 22.489], [1.628, 9.64, 22.97], [9.543, 0.89, 24.074], [7.312, 7.943, 18.836], [3.858, 5.191, 12.94], [1.422, 8.05, 16.481], [10.046, 3.736, 19.77], [4.759, 0.937, 15.555], [7.656, 5.653, 15.2], [3.32, 4.493, 16.831], [6.948, 4.112, 15.912], [6.155, 8.95, 16.931], [5.328, 2.719, 17.401], [8.815, 7.105, 15.093], [4.85, 7.925, 15.369], [4.314, 7.752, 13.304], [10.343, 2.573, 17.324], [8.965, 10.191, 17.976], [8.602, 4.656, 13.876], [4.579, 4.694, 19.049], [6.296, 6.374, 14.408], [0.68, 8.161, 14.937], [8.573, 9.628, 15.344], [10.702, 0.776, 14.1], [9.621, 0.878, 15.883], [9.211, 8.792, 13.43], [4.828, 6.16, 16.762], [5.844, 2.363, 15.722], [0.644, 2.669, 18.872]]}, "notes_on_the_results": {"known_limit": "Where our DFT code holds a lanthanide's 4f shell in the core, it uses pslibrary's PAW files with an added f projector. That projector was set by agreement with VASP, so a repeat in VASP isn't wholly independent. "}, "run_times": ["melt and quench of 2 cells with the learned potential PET-MAD, 64 runs (170 atoms): 2,266 to 6,085 s each on 4 vCPUs (AMD EPYC, Intel Xeon).", "r²SCAN relaxation in our DFT code, 127 runs (170 atoms): 151 to 2,371 s each on 16 vCPUs (AMD EPYC, Intel Xeon).", "HSE06 single point in our DFT code, 4 runs (170 atoms): 523 to 592 s each on 16 vCPUs (AMD EPYC)."]}